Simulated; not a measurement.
{"formula": "Ca2MnTaO6", "space_group": "P2_1/m", "property": "band gap and magnetic moments under pressure", "method": {"name": "r²SCAN+U (U = 1.7 eV on Mn), from cells of slightly less and more volume with the shape and atoms relaxed, at 0 K", "program": "dft", "known_error": "In our tests of r²SCAN on nine mostly stiff crystals without moments, the gap's dE/d ln V was on average 1.0 eV from the measured one and its dE/dP 7 meV per GPa, though a soft crystal's error per GPa can be many times that, and those tests say nothing of a magnet's slopes."}, "notes": ["The slopes leave out spin–orbit coupling, which can change them.", "The remaining notes are on the crystal's structure and ground state.", "A real form can lie above another if it is made at high pressure or temperature. DFT can also misrank two forms, as r²SCAN puts rutile above anatase, and hcp Co above bcc.", "In our tests on oxides, the gap in r²SCAN with a U missed measured ones by 0.5 eV on average, and was about as often too wide as too narrow.", "r²SCAN+U can choose the wrong magnetic order, or give one to a crystal that really has none."], "caution": "The crystal's structure or ground state is in some doubt; see the notes after the results.", "values": {"gap_slope_with_pressure_meV_per_GPa": -16.5, "gap_slope_with_log_volume_eV": 2.59, "least_direct_gap_slope_with_log_volume_eV": 2.52, "log_moment_slope_with_log_volume": 0.27, "hydrostatic_bulk_modulus_GPa": 157}, "structure": {"cell": {"a": 5.46, "b": 7.622, "c": 5.68, "beta": 94.12}, "sites": [["Ca", "2e", 0.0058, 0.25, 0.4323], ["Ca", "2e", 0.4819, 0.25, 0.9526], ["Mn", "2a", 0, 0, 0], ["Ta", "2d", 0.5, 0, 0.5], ["O", "2e", 0.5977, 0.25, 0.5288], ["O", "2e", 0.9079, 0.25, 0.0242], ["O", "4f", 0.2193, 0.0476, 0.6855], ["O", "4f", 0.296, 0.0481, 0.2025]], "relaxed_in": "r²SCAN+U (U = 1.7 eV on Mn)", "starting_structure": "a calculated one from the Materials Project"}, "ground_state": {"method": "r²SCAN+U", "program": "dft", "energy_above_hull_meV_per_atom": 13, "band_gap_eV": 1.05, "band_gap_with_spin_orbit_eV": 1.05, "magnetic_order": "antiferromagnetic"}, "notes_on_the_results": {"notes": ["With 2% less and more volume (steps of 0.02 in ln V), and the shape and atoms relaxed, in the same magnetic order, the pressure changes by +3.30 and −2.97 GPa, which is a bulk modulus of 157 GPa. Each 1% of volume changes a by 0.38%, b by 0.26% and c by 0.38%, and the angles too.", "The r²SCAN+U gap changes by −55 meV when squeezed and by +49 meV when stretched, so dE/d ln V is 2.59 eV and dE/dP is −16.5 meV per GPa.", "The least direct gap changes by −53 meV when squeezed and by +48 meV when stretched, so its dE/d ln V is 2.52 eV and its dE/dP is −16.1 meV per GPa.", "The integral of the spin density's size, which is 0.42 μB per atom, changes by −0.52% when squeezed and by +0.55% when stretched, so d ln m/d ln V is 0.27.", "The remaining notes are on the crystal's structure and ground state.", "The crystal lies 13 meV per atom above another structure of this formula, one built by analogy with a form of Ca₂CrTaO₆, in space group P-1."]}, "run_times": {"this_property": ["r²SCAN+U relaxation in a fixed cell, 7 runs (40 atoms, 105 k-points, spin-polarised): from 1.9 min (3 steps) to 4.5 min (6 steps) on 16 vCPUs (AMD EPYC), summing to 23 min.", "r²SCAN+U single point with band energies, 3 runs (40 atoms, 105 k-points, bands at 29 k-points, spin-polarised): 48 to 79 s each on 16 vCPUs (AMD EPYC), summing to 3.0 min.", "Together these used 6.9 vCPU-hours."]}}